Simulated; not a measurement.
{"formula": "C21H36O8", "space_group": "P1", "property": "effective masses", "method": {"name": "r²SCAN+rVV10 without spin–orbit coupling or phonons, as the bare bands' conductivity masses, averaged over each edge's carriers at 300 K", "program": "The DFT code and BoltzTraP2 26.3.1"}, "notes": ["A carrier's mass is the harmonic mean over directions.", "The distance to the next band is the least at one k-point, among the states within 0.1 eV of the edge.", "A density-of-states mass gives the effective density of states at 300 K, and can lie under the conductivity mass where a band isn't parabolic.", "Values are capped at 50 mₑ. A heavier mass is only rough, and the interpolation's noise can make it far too light.", "Coordinates of k are in the reciprocal axes of the conventional cell.", "The remaining notes are on the crystal's structure and ground state.", "In a crystal of molecules, the gap in r²SCAN+rVV10 was typically 35 to 45% narrower than by G₀W₀ in our tests."], "values": {"electron_mass_mₑ": 9.5, "electron_masses_by_direction_mₑ": {"at 3° from a": 3.4, "along b": "over 50", "normal to the ab plane": "over 50"}, "electron_density_of_states_mass_mₑ": 9.6, "effective_density_of_conduction_states_at_300_K_per_cm3": 7.5e+20, "conduction_bottom_at": "near k = (0.48, 0.24, −0.37)", "distance_to_the_next_conduction_band_eV": 0.16, "hole_mass_mₑ": "over 50", "hole_masses_by_direction_mₑ": {"at 5° from b": 31, "at 9° from the normal to the ab plane": "over 50", "normal to the bc plane": "over 50"}, "hole_density_of_states_mass_mₑ": 18, "effective_density_of_valence_states_at_300_K_per_cm3": 1.9e+21, "valence_top_at": "Γ", "distance_to_the_next_valence_band_eV": 0.41}, "structure": {"cell": {"a": 6.306, "b": 8.184, "c": 10.622, "alpha": 107.97, "beta": 95.55, "gamma": 93.09}, "sites": [["C", "1a", 0, 0, 0], ["C", "1a", 0.0022, 0.7631, 0.1106], ["C", "1a", 0.0445, 0.2588, 0.2679], ["C", "1a", 0.079, 0.3112, 0.1459], ["C", "1a", 0.0915, 0.5242, 0.4454], ["C", "1a", 0.0994, 0.0753, 0.2577], ["C", "1a", 0.2228, 0.98, 0.9533], ["C", "1a", 0.2414, 0.6365, 0.5615], ["C", "1a", 0.34, 0.0595, 0.2701], ["C", "1a", 0.4558, 0.4969, 0.9349], ["C", "1a", 0.5991, 0.6219, 0.1753], ["C", "1a", 0.6061, 0.6407, 0.0369], ["C", "1a", 0.6753, 0.3466, 0.5617], ["C", "1a", 0.6943, 0.9543, 0.7017], ["C", "1a", 0.7236, 0.9297, 0.5601], ["C", "1a", 0.8133, 0.4365, 0.6886], ["C", "1a", 0.8352, 0.8763, 0.891], ["C", "1a", 0.838, 0.6412, 0.0006], ["C", "1a", 0.8725, 0.6892, 0.8752], ["C", "1a", 0.9462, 0.187, 0.0222], ["C", "1a", 0.9718, 0.9526, 0.1284], ["H", "1a", 0.0374, 0.6685, 0.8556], ["H", "1a", 0.0332, 0.4423, 0.1624], ["H", "1a", 0.1142, 0.067, 0.443], ["H", "1a", 0.1624, 0.7346, 0.0836], ["H", "1a", 0.1553, 0.2233, 0.6641], ["H", "1a", 0.1653, 0.7503, 0.6131], ["H", "1a", 0.213, -0.0293, 0.8485], ["H", "1a", 0.2492, 0.315, 0.1339], ["H", "1a", 0.2927, 0.8656, 0.9644], ["H", "1a", 0.3862, 0.6755, 0.5255], ["H", "1a", 0.3354, 0.0908, 0.0066], ["H", "1a", 0.3342, 0.0965, 0.6696], ["H", "1a", 0.3012, 0.4859, 0.9714], ["H", "1a", 0.3727, 0.9253, 0.2525], ["H", "1a", 0.2899, 0.565, 0.6293], ["H", "1a", 0.4209, 0.1093, 0.2017], ["H", "1a", 0.4093, 0.1334, 0.3709], ["H", "1a", 0.4334, 0.6134, 0.1966], ["H", "1a", 0.4255, 0.5183, 0.8388], ["H", "1a", 0.5227, 0.372, 0.9179], ["H", "1a", 0.6268, 0.4378, 0.5108], ["H", "1a", 0.5452, 0.7647, 0.0399], ["H", "1a", 0.5852, 0.966, 0.509], ["H", "1a", 0.5302, 0.2871, 0.5844], ["H", "1a", 0.6678, 0.5042, 0.1814], ["H", "1a", 0.6866, 0.7296, 0.2545], ["H", "1a", 0.6731, 0.9036, 0.9137], ["H", "1a", 0.8664, 0.0084, 0.5563], ["H", "1a", 0.7605, 0.2474, 0.4979], ["H", "1a", 0.7756, 0.1952, 0.0337], ["H", "1a", 0.8042, 0.9712, 0.146], ["H", "1a", 0.7551, 0.7966, 0.5105], ["H", "1a", 0.8838, 0.5093, 0.9825], ["H", "1a", 0.8766, 0.2666, 0.2856], ["H", "1a", 0.9724, 0.2245, 0.934], ["H", "1a", 0.9928, 0.7392, 0.2054], ["O", "1a", 0.0123, 0.0287, 0.3621], ["O", "1a", 0.1736, 0.3759, 0.3846], ["O", "1a", 0.24, 0.1386, 0.6103], ["O", "1a", 0.5444, 1.0167, 0.7579], ["O", "1a", 0.739, 0.5847, 0.7559], ["O", "1a", 0.8573, 0.8982, 0.7629], ["O", "1a", 0.9176, 0.5606, 0.4087], ["O", "1a", 0.9746, 0.3848, 0.7306]], "relaxed_in": "r²SCAN+rVV10", "starting_structure": "a measured one from the Crystallography Open Database"}, "ground_state": {"method": "r²SCAN+rVV10", "program": "dft", "energy_above_hull_meV_per_atom": 114, "magnetic_order": "none"}, "notes_on_the_results": {"notes": ["Electrons, whose edge lies at a point near k = (0.48, 0.24, −0.37): 3.42 mₑ at 3° from a, 67 along b and 95 normal to the ab plane, with a harmonic mean of 9.45. Their density-of-states mass, with all bands and valleys, is 9.60 mₑ. At the edge's own wavevector, the next band lies 0.27 eV higher. Among the states within 0.1 eV of the edge, that vertical distance falls to about 0.16 eV.", "Holes, whose edge lies at Γ: 30.9 mₑ at 5° from b, 120 at 9° from the normal to the ab plane and 500 normal to the bc plane, with a harmonic mean of 71. Their density-of-states mass, with all bands and valleys, is 17.9 mₑ. At the edge's own wavevector, the next band lies 0.45 eV lower. Among the states within 0.1 eV of the edge, that vertical distance falls to about 0.41 eV.", "The remaining notes are on the crystal's structure and ground state.", "Its volume ends 8% smaller than in the measured structure from which it began. The calculation leaves out thermal and zero-point expansion."], "on_the_method": {"known_error": "We have no test on crystals of molecules or on bands as narrow as its electrons' and holes', whose masses depend strongly on the functional, and whose real carriers often hop as small polarons."}}, "run_times": {"this_property": ["r²SCAN+rVV10 single point with band energies, 5 runs (65 atoms, 24 k-points): from 12 s (bands at 1 k-point) to 2.9 min (bands at 159 k-points) on 16 vCPUs, summing to 7.3 min.", "BoltzTraP2, band interpolation and Boltzmann transport (65 atoms, 4 bands, 180 irreducible k-points): 3 s on 4 vCPUs (Intel Xeon).", "Together these used 1.9 vCPU-hours."]}}